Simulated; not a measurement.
{"formula": "ZnCrVO4", "space_group": "Imma", "property": "band gap", "method": {"name": "HSE06, without phonons or spin–orbit coupling", "program": "dft", "known_error": "In our tests on 44 magnetic insulators of 3d metals, HSE06 missed the measured gap, mostly an edge of absorption, by 0.7 eV on average, and was usually too wide."}, "notes": ["The least direct gap is taken within one spin.", "Excitations within a partly filled d shell can absorb light far below this gap.", "Coordinates of k are in the reciprocal axes of the conventional cell.", "The remaining notes are on the crystal's structure and ground state.", "r²SCAN+U can choose the wrong magnetic order, or give one to a crystal that really has none."], "values": {"band_gap_eV": 2.56, "gap_type": "indirect", "valence_top_at": "zone-boundary point k = (0, 0, 1)", "conduction_bottom_at": "Γ", "least_direct_gap_eV": 2.93, "least_direct_gap_at": "zone-boundary point k = (0, 0, 1)", "sizes_of_the_largest_moments_within_atomic_spheres_μB": {"Cr": 2.46, "V": 1.53}}, "structure": {"cell": {"a": 5.93, "b": 5.894, "c": 8.392}, "sites": [["Zn", "4e", 0, 0.25, 0.6239], ["Cr", "4c", 0.25, 0.25, 0.25], ["V", "4a", 0, 0, 0], ["O", "8h", 0, 0.0234, 0.2421], ["O", "8i", 0.2299, 0.25, 0.0118]], "relaxed_in": "r²SCAN+U (U = 1 eV on Cr and 1 eV on V)", "starting_structure": "a calculated one from the Alexandria database"}, "ground_state": {"method": "r²SCAN+U", "program": "dft", "energy_above_hull_meV_per_atom": 5, "band_gap_eV": 1.1, "magnetic_order": "ferrimagnetic"}, "notes_on_the_results": {"notes": ["Both edges belong to the minority spin."]}, "run_times": {"this_property": ["HSE06 single point with band energies (14 atoms, 48 k-points, bands at 6 k-points, spin-polarised): 56 s on 16 vCPUs (AMD EPYC)."]}}